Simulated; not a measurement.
{"formula": "Rh3Ga5", "space_group": "P-1", "property": "Seebeck coefficient against doping and temperature", "of": {"carriers": "holes"}, "method": {"name": "Boltzmann equation at a constant relaxation time, on HSE06's bands with spin–orbit coupling, as our own script fitted them to its levels and r²SCAN's", "program": "The DFT code and BoltzTraP2 26.3.1", "known_error": "In our tests on five undoped semimetals at 300 K, it had the wrong sign in two, and missed the measured coefficients by 8 to 79 μV/K, while it gave another, Fe₂VAl, a false gap of about 1 eV. In later tests with the DFT code on ScAs and WSi₂, whose bands overlap by over 1 eV, it had the right signs, and missed their small coefficients by up to 7 μV/K. Our only test on a doped crystal whose bands overlap by over 0.1 eV in r²SCAN was Cu₃SbSe₄, which is really a semiconductor, and there it missed measured coefficients by up to 370 μV/K."}, "notes": ["BoltzTraP2 interpolated the bands from 618 k-points that symmetry leaves distinct, and misses further points near the edges by about 18 meV.", "Each mass is that of one parabolic band with as many holes and the same conductivity or Seebeck coefficient. Those are of the holes alone, and count the undoped crystal's own among them.", "The values without an axis are for grains of all orientations side by side. In so low a symmetry the axes are the conductivity's principal ones, which are found anew at each doping and temperature.", "While one sign of carrier conducts, the coefficient depends on how the relaxation time changes with energy, and not on its length. The second set of values has scattering in proportion to the density of states, which in doped crystals missed measurements by more, nearly always falling short, and sometimes had the wrong sign. Among undoped semimetals it had the measured sign in CoSi, NbP, NbAs, TaAs and ScAs, but on r²SCAN's bands not in Fe₂VAl.", "Doping only moves the Fermi level in the static crystal's bands, which is crude at 10²¹ per cm³. Phonon drag and polarons are left out, and whether the crystal can be so doped or so heated isn't calculated."], "caution": "Some of these results are doubtful; see the notes after them.", "structure": {"cell": {"a": 4.967, "b": 6.655, "c": 7.898, "alpha": 100.95, "beta": 104.69, "gamma": 101.42}, "sites": [["Rh", "2i", 0.0452, 0.3042, 0.4224], ["Rh", "2i", 0.1355, 0.3271, 0.0499], ["Rh", "2i", 0.3486, 0.0136, 0.2244], ["Ga", "2i", 0.0503, 0.6402, 0.2727], ["Ga", "2i", 0.1809, 0.9737, 0.8726], ["Ga", "2i", 0.273, 0.0392, 0.5355], ["Ga", "2i", 0.4149, 0.6781, 0.0478], ["Ga", "2i", 0.4595, 0.5948, 0.6524]], "relaxed_in": "r²SCAN", "starting_structure": "a calculated one from the Materials Project"}, "values": {"seebeck_coefficient_microvolt_per_K": null}, "ground_state": {"method": "r²SCAN", "program": "dft", "energy_above_hull_meV_per_atom": 0, "magnetic_order": "none"}, "notes_on_the_results": {"notes": ["The interpolation misses further points near the edges by about 18 meV, which is more than our check allows. So the figures are only a guide, and aren't counted as this crystal's values.", "The bands are r²SCAN's, corrected by a fit to HSE06's own levels at 52 k-points. Near the edges the fit misses a point that is left out of it by about 13 meV, on average.", "The bands have an overlap of 0.63 eV, against an overlap of 0.52 eV in r²SCAN with spin–orbit coupling. A narrow gap or an overlap can change much with the method, and these results with it. HSE06 was made self-consistent on a thin k-mesh, which can widen a narrow gap by about 0.05 eV.", "Within 0.3 eV of their top, the valence bands have maxima at the zone-boundary point k = (0.5, −0.5, 0) (one valley). Here k is in the reciprocal axes of the conventional cell. Valleys with a barrier of under 15 meV between them count as one.", "If the real crystal has a gap, even HSE06 may leave it too narrow or closed, since the structure was relaxed without one, which can move the bonds that set it.", "The undoped crystal's own electrons and holes change the coefficient by 10 μV/K or more up to 10²¹ per cm³ at 300 K, up to 10²¹ at 600 K and up to 10²¹ at 900 K, and the second set's often at heavier doping and lower temperature too. Those values, of which some even have their sign reversed, hang on the overlap, and on giving electrons and holes the same relaxation time.", "The undoped values hang on the overlap, and the coefficient above all on the assumption that electrons and holes have the same relaxation time. At 300, 600 and 900 K the two sets disagree even in its sign, so the bands alone don't settle it.", "The highest power factor is sought among the dopings of 10¹⁷ to 10²¹ per cm³ that give the coefficient the carriers' own sign, and leave the Fermi level within 0.5 eV of the overlap. At 300, 600 and 900 K it is still rising at one of those limits. At 300, 600 and 900 K its coefficient is under 100 μV/K in size, so the carriers' own conduction of heat would leave a poor thermoelectric.", "The remaining notes are on the crystal's structure and ground state.", "Learned potentials relaxed some other structures of this formula and put them higher, and DFT didn't calculate them, so one may still be lower."]}, "run_times": {"this_property": ["r²SCAN+SOC single point with band energies, 14 runs (16 atoms, 264 k-points): from 67 s (bands at 9 k-points) to 1.9 min (bands at 67 k-points) on 16 vCPUs (AMD EPYC), summing to 22 min.", "Gaussian-process model of a hybrid's correction to the bands, 4 runs: 2 s each on 4 vCPUs (Intel Xeon), summing to 8 s.", "HSE06+SOC single point with band energies, 6 runs (16 atoms, 16 k-points, light settings): from 91 s (bands at 6 k-points) to 1.7 min (bands at 9 k-points) on 32 vCPUs (AMD EPYC), summing to 9.6 min.", "BoltzTraP2, band interpolation and Boltzmann transport (16 atoms, 9 bands, 618 irreducible k-points): 8 s on 4 vCPUs (Intel Xeon).", "BoltzTraP2, band interpolation and search for valleys (16 atoms, 9 bands, 618 irreducible k-points): 5 s on 4 vCPUs (Intel Xeon).", "Together these used 11 vCPU-hours."]}}